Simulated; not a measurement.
{"formula": "BaCuAs2O7", "space_group": "P2_1/c", "property": "magnetic ground state among collinear orders", "method": {"name": "r²SCAN", "program": "dft", "known_error": "On insulators without a U in our tests, it told rightly whether a magnet has a net moment or is an antiferromagnet in 124 of 135, missed measured ordered moments by 0.4 μB on average, and gave an order to 9 of 22 that really have none. Its competing phases and elements may have used one too. Put on one zero, their energies agreed within 0.13 meV per atom in nine of ten, but about one magnetic run in fifty ended in another state."}, "notes": ["The moments are spins alone, and a site's is that within a sphere whose radius is about 0.4 of its atom's shortest bond.", "A label such as O3 counts that element's sites, in the structure's order."], "caution": "Some of these results are doubtful; see the notes after them.", "values": {"magnetic_order": "antiferromagnetic", "kind_of_order_is_decided_in_this_method": true, "net_moment_μB_per_formula_unit": 0.0, "site_moments_μB": {"Cu": [0.69, -0.69], "O3": [0.05, -0.05], "O5": [0.05, -0.05], "O6": [0.07, -0.07], "O7": [0.06, -0.06]}, "list_of_orders": [{"order": "spins opposed in none of the Cu–Cu pairs at 4.74 Å, all at 5.08 Å and all at 5.42 Å", "energy_meV_per_magnetic_atom": -2.9}, {"order": "the ground state's order (spins opposed in all of the Cu–Cu pairs at 4.74 Å, all at 5.08 Å and all at 5.42 Å)", "energy_meV_per_magnetic_atom": -2.8}, {"order": "spins opposed in all of the Cu–Cu pairs at 4.74 Å, none at 5.08 Å and all at 5.42 Å", "energy_meV_per_magnetic_atom": -2.5}, {"order": "spins opposed in none of the Cu–Cu pairs at 4.74 Å, none at 5.08 Å and all at 5.42 Å", "energy_meV_per_magnetic_atom": -2.4}, {"order": "parallel spins", "energy_meV_per_magnetic_atom": 0}]}, "structure": {"cell": {"a": 5.821, "b": 8.441, "c": 14.154, "beta": 112.73}, "sites": [["Ba", "4e", -0.0012, 0.1509, 0.2132], ["Cu", "4e", 0.3388, 0.6402, 0.6208], ["As", "4e", 0.336, 0.1821, 0.0064], ["As", "4e", 0.4036, 0.0336, 0.6557], ["O", "4e", 0.1012, 0.1587, 0.8948], ["O", "4e", 0.1609, 0.0585, 0.6874], ["O", "4e", 0.3041, 0.0909, 0.1074], ["O", "4e", 0.3308, 0.1136, 0.5336], ["O", "4e", 0.3365, 0.6249, 0.7621], ["O", "4e", 0.3713, 0.649, 0.488], ["O", "4e", 0.4911, 0.6538, 0.1498]], "relaxed_in": "r²SCAN", "starting_structure": "a calculated one from the Materials Project"}, "ground_state": {"method": "r²SCAN", "program": "dft", "energy_above_hull_meV_per_atom": 0}, "notes_on_the_results": {"notes": ["By their coarse meshes of k-points, the list's energies can be several meV off.", "Spins are opposed in all of the Cu–Cu pairs at 4.74 Å and in all at 5.08 Å. The spins form alternating (001) layers, 3.1 to 3.4 Å apart.", "This is the lowest state found from 14 collinear starts. The list's distances and energies, per Cu, are from rougher runs with fewer k-points, on the structure relaxed from parallel spins. With the full k-points, and relaxed only where that promised a gain, this state lies 2.8 meV per Cu below parallel spins. Relaxing this order promised next to no gain, so its structure is the one to which the parallel start relaxed. The order that is lowest in the list has no final run to set against this one, so the pattern of the opposed spins is in doubt. The list leaves out further states, from −1.7 up.", "Without a U, the gap in r²SCAN of a compound with moments on an open d shell can be several times too narrow."]}}